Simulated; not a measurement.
{"formula": "Gd2Mo3O12", "space_group": "Pba2", "property": "magnetic ground state among collinear orders", "method": {"name": "r²SCAN", "program": "dft", "known_error": "On compounds whose moments are Gd's in our tests, it told rightly whether a magnet has a net moment or is an antiferromagnet in 74 of 88, and gave a net moment to 14 of the 68 antiferromagnets. Its competing phases and elements may have used one too. Put on one zero, their energies agreed within 0.13 meV per atom in nine of ten, but about one magnetic run in fifty ended in another state."}, "notes": ["The moments are spins alone, and a site's is that within a sphere whose radius is about 0.4 of its atom's shortest bond.", "A label such as Gd1 counts that element's sites, in the structure's order.", "A real form can lie above another if it is made at high pressure or temperature. DFT can also misrank two forms, as r²SCAN puts rutile above anatase, and hcp Co above bcc.", "In a wide-gap oxide of Ti, V, Nb, Ta, Mo or W, the gap in r²SCAN is typically 0 to 15% below the measured edge of absorption, by our tests."], "caution": "Some of these results are doubtful; see the notes after them.", "structure": {"cell": {"a": 10.443, "b": 10.404, "c": 10.712}, "sites": [["Gd", "4c", 0.0049, 0.1889, 0], ["Gd", "4c", 0.1886, 0.4924, 0.4744], ["Mo", "4c", 0.0123, 0.2056, 0.3808], ["Mo", "4c", 0.2069, 0.5031, 0.0944], ["Mo", "4c", 0.2426, 0.7419, 0.7376], ["O", "4c", 0.0058, 0.6288, 0.4261], ["O", "4c", 0.0108, 0.1924, 0.2178], ["O", "4c", 0.117, 0.384, 0.0178], ["O", "4c", 0.125, 0.8165, 0.8308], ["O", "4c", 0.1282, 0.9934, 0.0464], ["O", "4c", 0.1121, 0.8859, 0.4461], ["O", "4c", 0.1442, 0.1696, 0.8371], ["O", "4c", 0.1544, 0.6587, 0.057], ["O", "4c", 0.1644, 0.1568, 0.4323], ["O", "4c", 0.1709, 0.623, 0.6439], ["O", "4c", 0.1822, 0.3548, 0.6393], ["O", "4c", 0.1959, 0.4775, 0.2559]], "relaxed_in": "r²SCAN", "starting_structure": "a measured one from the Crystallography Open Database"}, "values": {"magnetic_order": "antiferromagnetic", "kind_of_order_is_decided_in_this_method": false, "net_moment_μB_per_formula_unit": 0.0, "site_moments_μB": {"Gd1": [6.85, -6.85], "Gd2": [6.86, -6.86]}, "list_of_orders": [{"order": "the ground state's order (spins opposed in all of the Gd1–Gd1 pairs at 3.93 Å, all of the Gd2–Gd2 pairs at 5.36 Å, all of the Gd1–Gd1 pairs at 5.37 Å and half of the Gd1–Gd2 pairs at 6.73 Å)", "energy_meV_per_magnetic_atom": -0.1}, {"order": "spins opposed in all of the Gd1–Gd1 pairs at 3.93 Å, none of the Gd2–Gd2 pairs at 5.36 Å, all of the Gd1–Gd1 pairs at 5.37 Å and all of the Gd1–Gd2 pairs at 6.73 Å", "energy_meV_per_magnetic_atom": -0.1}, {"order": "spins opposed in all of the Gd1–Gd1 pairs at 3.93 Å, none of the Gd2–Gd2 pairs at 5.36 Å, all of the Gd1–Gd1 pairs at 5.37 Å and none of the Gd1–Gd2 pairs at 6.73 Å", "energy_meV_per_magnetic_atom": -0.1}, {"order": "parallel spins", "energy_meV_per_magnetic_atom": 0}]}, "ground_state": {"method": "r²SCAN", "program": "dft", "energy_above_hull_meV_per_atom": 9}, "notes_on_the_results": {"notes": ["By their coarse meshes of k-points, the list's energies can be several meV off.", "The lowest orders that were compared lie within 1 meV per magnetic atom of each other, so in this method the crystal would order only below about 10 K, if at all, unless other pairs of spins couple more strongly.", "The crystal lies 9 meV per atom above another structure of this formula, a measured one (COD 4002087) in space group C2/c.", "The magnetic order is undecided, since the lowest states are too close to rank with confidence. One of them has a net moment of 3.5 μB per formula unit, and the values are for another. Spins are opposed in all of the Gd1–Gd1 pairs at 3.93 Å and in all of the Gd2–Gd2 pairs at 3.94 Å. The spins form alternating (111) layers, 2.3 to 3.8 Å apart.", "This is the lowest state found from 52 collinear starts. The list's distances and energies, per Gd, are from rougher runs with fewer k-points, on the structure relaxed from parallel spins. With the full k-points, and relaxed only where that promised a gain, this state lies 0.1 meV per Gd below parallel spins. Relaxing this order promised next to no gain, so its structure is the one to which the parallel start relaxed. The list leaves out further states, from −0.1 up."]}}